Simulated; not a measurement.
{"formula": "TbUSe4", "space_group": "C2/m", "property": "effective masses", "method": {"name": "r²SCAN+rVV10 without spin–orbit coupling or phonons, as the bare bands' conductivity masses, averaged over each edge's carriers at 300 K", "program": "Our DFT code and BoltzTraP2 26.3.1"}, "notes": ["The layers lie in the bc plane.", "A carrier's mass is the harmonic mean over directions.", "The distance to the next band is the least at one k-point, among the states within 0.1 eV of the edge.", "Real 4f levels, which are left out, can lie within the gap, and then take the place of a band edge.", "The moments are held in their order, which a real crystal may have lost at 300 K. Another order, even of nearly the same energy, can halve or double a heavy mass.", "In reality an actinide's 5f bands are much changed by spin–orbit coupling and by correlation, which are left out, so the figures for any edge that is made of them are only a rough guide.", "The remaining notes are on the crystal's structure and ground state.", "Tb is calculated as trivalent, with its 4f electrons held in the core, so their moment and levels are left out. Its PAW file is pslibrary's, regenerated with an added f projector that was set by agreement with VASP.", "A partly filled 5f shell has several states in r²SCAN, and a calculation can end in one that is up to 0.1 eV per atom above the lowest, with another gap and another ranking of the magnetic orders.", "The ground state's moments on uranium are the spins alone, without the orbital moments that spin–orbit coupling brings. The real moments on uranium, and their order, may be quite different, or they may vanish.", "r²SCAN puts the filled 5f levels of uranium too high and the empty ones too low, so the real gap may be much wider than r²SCAN's.", "With spin–orbit coupling a gap in r²SCAN+rVV10 is usually too narrow, so it needn't be nearer the real one than the gap without.", "The ground state's values with spin–orbit coupling are our DFT code's without it, plus the changes that VASP finds in r²SCAN, since our DFT code can't add it with our PAW files that hold 4f electrons in the core.", "r²SCAN+rVV10 can choose the wrong magnetic order, or give one to a crystal that really has none."], "caution": "Some of these results are doubtful; see the notes after them.", "values": {"electron_mass_mₑ": 7.5, "electron_masses_by_direction_mₑ": {"along b": 4.0, "at 10° from c": 9.6, "at 10° from the normal to the bc plane": 22}, "electron_mass_within_layers_mₑ": 5.7, "electron_density_of_states_mass_mₑ": 6.7, "effective_density_of_conduction_states_at_300_K_per_cm3": 4.4e+20, "distance_to_the_next_conduction_band_of_its_spin_eV": 0.02, "hole_mass_mₑ": 1.1, "hole_masses_by_direction_mₑ": {"at 5° from c": 0.54, "along b": 1.8, "at 5° from the normal to the bc plane": 2.9}, "hole_mass_within_layers_mₑ": 0.83, "hole_density_of_states_mass_mₑ": 1.9, "effective_density_of_valence_states_at_300_K_per_cm3": 6.5e+19, "distance_to_the_next_valence_band_of_its_spin_eV": 0.09}, "structure": {"cell": {"a": 12.478, "b": 4.155, "c": 7.064, "beta": 101.25}, "sites": [["Tb", "2a", 0, 0, 0], ["U", "2d", 0, 0.5, 0.5], ["Se", "4i", 0.1227, 0, 0.3885], ["Se", "4i", 0.377, 0, 0.1374]], "relaxed_in": "r²SCAN+rVV10", "starting_structure": "a calculated one from the Alexandria database"}, "ground_state": {"method": "r²SCAN+rVV10", "program": "our DFT code", "energy_above_hull_meV_per_atom": 72, "magnetic_order_without_4f_moments": "antiferromagnetic"}, "notes_on_the_results": {"notes": ["The gap of these bands, 0.95 eV, is well under HSE06's, 1.68, so their edges may be other states than the real ones, or have other shapes.", "The magnetic cell is twice as large as the crystal's primitive cell. That folds the bands, so the next band can be the same one, brought from another wavevector.", "The remaining notes are on the crystal's structure and ground state.", "The ground state's band edges weren't searched for again with spin–orbit coupling, so its gap with that may be too wide."], "on_the_method": {"known_error": "We have no test on magnets or on bands as narrow as its electrons', whose masses depend strongly on the functional, and whose real carriers often hop as small polarons."}}, "run_times": {"this_property": ["Our DFT code, r²SCAN+rVV10 single point with band energies, 6 runs (12 atoms, 144 k-points, spin-polarised): from 22 s (bands at 1 k-point) to 5.2 min (bands at 320 k-points) on 16 vCPUs, summing to 9.3 min.", "BoltzTraP2, band interpolation and Boltzmann transport (12 atoms, 14 bands, 605 irreducible k-points): 13 s on 4 vCPUs (AMD EPYC).", "Together these used 2.5 vCPU-hours."]}}